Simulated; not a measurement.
{"formula": "Ni2CoGe", "space_group": "P4/mmm", "property": "relaxed structure and formation energy", "method": {"name": "r²SCAN", "program": "dft", "known_error": "On magnetic metals in our tests, it missed measured formation enthalpies by 0.08 eV per atom and volumes by 2% on average. Its competing phases and elements may have used any of our builds. Put on one zero, their energies agreed within 0.13 meV per atom in nine of ten, but about one magnetic run in fifty ended in another state."}, "notes": ["A learned potential took the relaxation's first steps, and DFT finished it. No distortion of lower symmetry was looked for, except any that an order of spins or orbitals brings, so the crystal may be unstable against one.", "The hull is built from a list of measured and predicted phases of these elements, in the same method. Most of those were relaxed by a learned potential and then loosely by DFT, which in a few left the potential's cell as it was.", "In our tests the cohesive energies of 22 transition metals missed by 0.4 eV per atom on average, and a compound carries its elements' errors in proportion.", "The states at the Fermi level are averaged over about 0.1 eV.", "r²SCAN puts the magnetic metals Cr, Fe and Co too low in energy beside many of their compounds, so one that has been made can seem unstable, most of all where that element is among its competing phases. In our tests, the formation energies of CoSb, Co₂P, Zr₂Co, HfCo₂, FeGe, FeSi and Cr₃Si lay about 0.1 to 0.2 eV per atom above measured ones, but those of Pt's alloys with Cr or Fe (CrPt₃, FePt, FePt₃ and Fe₃Pt) lay about as far below.", "r²SCAN can give a metal moments that are too large, or that the real one lacks, and can choose the wrong order."], "caution": "Some of these results are doubtful; see the notes after them.", "values": {"formation_energy_eV_per_atom": -0.127, "energy_above_hull_meV_per_atom": 69, "cohesive_energy_eV_per_atom": 4.6, "band_gap_eV": 0.0, "states_at_fermi_level_per_eV_per_atom": 0.4, "unenhanced_sommerfeld_coefficient_mJ_per_K2_per_mol_of_atoms": 0.94, "density_g_per_cm3": 9.17, "volume_Å3_per_atom": 11.27, "magnetic_order": "antiferromagnetic", "kind_of_order_is_decided_in_this_method": true, "net_moment_μB_per_formula_unit": 0.0, "dimensions_of_bonding": 3, "is_polar": false, "nearest_neighbours_Å": {"Co–Ge": 2.52, "Ni–Ni": 2.52}, "neighbours": {"Ni": "4 Ni at 2.52 Å, 4 Co at 2.52 Å and 4 Ge at 2.52 Å [cuboctahedron]", "Co": "4 Ge at 2.52 Å and 8 Ni at 2.52 Å [cuboctahedron]", "Ge": "4 Co at 2.52 Å and 8 Ni at 2.52 Å [cuboctahedron]"}, "shortest_distances_of_other_pairs_Å": {"Co–Co": 3.56, "Ge–Ge": 3.56}, "lowest_mixture_of_other_formulas": [{"formula": "Ni5Ge3", "space_group": "C2/c", "share_of_atoms": 0.5, "formation_energy_eV_per_atom": -0.27, "structure_is_from": "the Materials Project"}, {"formula": "Ni3Ge", "space_group": "Pm-3m", "share_of_atoms": 0.25, "formation_energy_eV_per_atom": -0.244, "structure_is_from": "the Materials Project"}, {"formula": "Co", "share_of_atoms": 0.25}], "energy_above_that_mixture_meV_per_atom": 69}, "structure": {"cell": {"a": 3.558, "c": 3.561}, "sites": [["Ni", "2e", 0, 0.5, 0.5], ["Co", "1a", 0, 0, 0], ["Ge", "1c", 0.5, 0.5, 0]], "relaxed_in": "r²SCAN", "before_relaxation": {"source": "a calculated one from the Alexandria database", "space_group": "P4/mmm", "cell": {"a": 3.532, "c": 3.654}, "sites": [["Ni", "2e", 0, 0.5, 0.5], ["Co", "1a", 0, 0, 0], ["Ge", "1c", 0.5, 0.5, 0]]}}, "notes_on_the_results": {"notes": ["The formation energy is relative to ferromagnetic fcc Ni, ferromagnetic fcc Co (lower in r²SCAN than its usual form) and diamond Ge.", "Learned potentials relaxed some other structures of this formula and put them higher, and DFT didn't calculate them. The nearest is in space group Fm-3m, and is estimated to lie about 70 meV per atom higher.", "The relaxed crystal is itself among the listed phases, one from Alexandria.", "In its magnetic order, a distortion strains the crystal by up to 2.7%, which is averaged out in the structure that is given."]}, "run_times": {"relaxation_and_ground_state": ["The learned potential PET-OMat, first guess at the structure, which DFT may not use (4 atoms): 7 s on 4 vCPUs (AMD EPYC).", "r²SCAN single point, 20 runs: from 5 s (4 atoms, 972 k-points, light settings) to 29 s (8 atoms, 504 k-points, spin-polarised, light settings) on 4 vCPUs (AMD EPYC), summing to 4.9 min.", "r²SCAN single point, 2 runs (8 atoms, 2,352 k-points, spin-polarised): 17 to 28 s each on 16 vCPUs (AMD EPYC).", "r²SCAN relaxation, 2 runs (4 atoms, spin-polarised, 5 steps): 16 s (810 k-points) and 22 s (864 k-points) on 4 vCPUs (AMD EPYC).", "r²SCAN relaxation, 4 runs (spin-polarised): from 12 s (8 atoms, 432 k-points, 5 steps) to 20 s (4 atoms, 4,704 k-points, 4 steps) on 16 vCPUs (AMD EPYC), summing to 70 s.", "r²SCAN single point with band energies (8 atoms, 2,352 k-points, bands at 414 k-points, spin-polarised): 44 s on 16 vCPUs (AMD EPYC).", "Together these used 65 vCPU-minutes."]}}